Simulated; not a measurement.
{"formula": "Ti6Rh7Al16", "space_group": "Fm-3m", "property": "surface energy and work function", "of": {"face": "(1 1 0)", "terminations": ["Ti2Rh3Al8, with Ti2Al2 at 1.54 Å beneath it as cut", "Ti2Al2, with 2 Al at 0.51 Å beneath it as cut"]}, "method": {"name": "r²SCAN on a slab", "program": "dft", "known_error": "In our r²SCAN tests on four faces of Fe and Ni, work functions were 0.25 to 1.0 eV too low, and Fe's mean surface energy matched measurement; other magnets' are untested."}, "notes": ["The slab was started in the crystal's magnetic order, and no other was tried at the face.", "The surface stress is rough: in our test on one face of a metal, it went from 0.8 to 1.9 N/m with the mesh and the thickness.", "The cut breaks 17.5 Al–Al (2.74 to 3.10 Å), 13.6 Rh–Al (2.46 to 2.64 Å), 11.7 Ti–Al (2.72 to 3.17 Å), 7.8 Ti–Rh (3.13 Å) and 5.8 Ti–Ti (3.05 Å) bonds per nm², for the two new faces together.", "The slab's two sides differ, so its energy and stress are their means, and any pair of numbers is in the order of the terminations.", "The slab is bare and stoichiometric. A learned potential (PET-OMat) chose its cut and starting positions, from which r²SCAN relaxed it, with its middle held. A reconstruction may have been missed, and no other thickness was tried."], "caution": "The crystal's structure or ground state is in some doubt; see the notes after the results.", "structure": {"cell": {"a": 12.044}, "sites": [["Ti", "24e", 0.321, 0, 0], ["Rh", "4a", 0, 0, 0], ["Rh", "24d", 0, 0.25, 0.25], ["Al", "32f", 0.1199, 0.1199, 0.1199], ["Al", "32f", 0.341, 0.341, 0.341]], "relaxed_in": "r²SCAN", "starting_structure": "a calculated one from the Materials Project", "slab": {"atoms": 87, "thickness_A": 12.8, "surface_cell": {"a": 8.52, "b": 12.04, "gamma": 90.0}}}, "values": {"mean_surface_energy_J_per_m2": 1.9, "work_function_eV": [4.53, 4.36], "mean_tensile_surface_stress_averaged_over_directions_N_per_m": 2.1, "outer_atoms_move_out_from_slab_middle_A": [{"Ti": -0.14, "Rh": {"least": -0.16, "greatest": -0.05}, "Al": {"least": -0.05, "greatest": 0.14}}, {"Al": 0.04, "Ti": -0.43}]}, "ground_state": {"method": "r²SCAN", "program": "dft", "energy_above_hull_meV_per_atom": 19, "magnetic_order": "ferromagnetic", "kind_of_order_is_decided_in_this_method": false}, "notes_on_the_results": {"notes": ["Another cut of this face gives 1.87 J/m², as the mean of its two sides.", "The remaining notes are on the crystal's structure and ground state.", "The magnetic order is undecided, since the lowest states are too close to rank with confidence. DFT often gives a metal weak moments that the real one lacks, so this one's may not be real."]}, "run_times": {"this_property": ["The learned potential PET-OMat, first guess at the structure, which DFT may not use (29 atoms): 9 s on 4 vCPUs (Intel Xeon).", "The learned potential PET-OMat, screening and relaxations of candidate slabs, 4 runs: from 55 s (at most 96 atoms, 1 face) to 3.9 min (at most 169 atoms, 3 faces) on 16 vCPUs (AMD EPYC), summing to 9.8 min.", "r²SCAN relaxation in a fixed cell (58 atoms, 25 k-points, spin-polarised, cell with vacuum, 5 steps): 8 s on one H100 GPU.", "r²SCAN relaxation in a fixed cell, 4 runs (spin-polarised, cell with vacuum): from 2.2 min (58 atoms, 25 k-points, 7 steps) to 9.1 min (87 atoms, 15 k-points, 6 steps) on 16 vCPUs (Intel Xeon), summing to 24 min.", "r²SCAN single point, 3 runs (spin-polarised): from 7 s (29 atoms, 490 k-points) to 13 s (29 atoms, 560 k-points) on one H100 GPU, summing to 27 s.", "r²SCAN single point, 4 runs (spin-polarised): from 5.2 min (58 atoms, 49 k-points, cell with vacuum) to 34 min (29 atoms, 539 k-points) on 4 vCPUs, summing to 60 min.", "r²SCAN single point, 4 runs (spin-polarised): from 2.4 min (58 atoms, 49 k-points, cell with vacuum) to 8.7 min (87 atoms, 35 k-points, cell with vacuum) on 16 vCPUs, summing to 20 min.", "Together these used 18 vCPU-hours and 36 s of an H100.", "These runs were for 5 cuts of its faces together."]}}